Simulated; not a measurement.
{"formula": "La2Pt4AgAs3", "space_group": "P-4m2", "property": "electric field gradients and quadrupole couplings", "method": {"name": "r²SCAN", "program": "dft", "known_error": "In our tests on 74 crystals, 83 quadrupole couplings of various elements lay typically 10% from the measured ones, and within 25% four times in five, though small ones can be far off."}, "notes": ["The gradients are for atoms at rest. Vzz is the tensor's principal value of largest size. A coupling is the size of eQVzz/h, for the isotope's tabulated quadrupole moment Q (Stone, IAEA, INDC(NDS)-0833, 2021). A site's number counts its element's sites in the structure's order.", "Spin–orbit coupling is left out, which can move the gradients at and beside Pt. In our tests it moved some heavy elements' by next to nothing, and Bi's in Bi₂Se₃ by over half."], "caution": "Some of these results are doubtful; see the notes after them.", "structure": {"cell": {"a": 4.419, "c": 10.264}, "sites": [["La", "2g", 0, 0.5, 0.2434], ["Pt", "1a", 0, 0, 0], ["Pt", "1b", 0.5, 0.5, 0], ["Pt", "2g", 0, 0.5, 0.6385], ["Ag", "1c", 0.5, 0.5, 0.5], ["As", "1d", 0, 0, 0.5], ["As", "2g", 0, 0.5, 0.8739]], "relaxed_in": "r²SCAN", "starting_structure": "a calculated one from the Alexandria database"}, "values": {"sites": {"La": {"Vzz_1e21_V_per_m2": 0.78, "asymmetry": 0.94, "isotope": "139La", "quadrupole_coupling_size_MHz": 3.89, "highest_NQR_line_MHz": 0.754}, "Pt1": {"Vzz_1e21_V_per_m2": null}, "Pt2": {"Vzz_1e21_V_per_m2": null}, "Pt3": {"Vzz_1e21_V_per_m2": null}, "Ag": {"Vzz_1e21_V_per_m2": 4.76, "asymmetry": 0.0}, "As1": {"Vzz_1e21_V_per_m2": -1.7, "asymmetry": 0.0, "Vzz_axis": "along c", "isotope": "75As", "quadrupole_coupling_size_MHz": 12.8, "highest_NQR_line_MHz": 6.39}, "As2": {"Vzz_1e21_V_per_m2": -1.66, "asymmetry": 0.23, "Vzz_axis": "at right angles to c", "isotope": "75As", "quadrupole_coupling_size_MHz": 12.5, "highest_NQR_line_MHz": 6.3}}}, "ground_state": {"method": "r²SCAN", "program": "dft", "energy_above_hull_meV_per_atom": 127, "magnetic_order": "none"}, "notes_on_the_results": {"notes": ["In 10²¹ V/m², Vzz comes out as −1.15 (asymmetry 0.00) at Pt1, −1.32 (asymmetry 0.00) at Pt2 and +15.4 (asymmetry 0.48) at Pt3. That isn't given as a value, since it's what is left of large parts that cancel, on which our codes have disagreed.", "By Löwdin's projections, As1's p orbital along the axis of Vzz holds 1.23 electrons, and the two across it 1.26 each on average; As2's p orbital along the axis of Vzz holds 1.24 electrons, and the two across it 1.19 each on average. These counts move charge from anions to cations, so they compare only between sites with like neighbours, and to about 0.03 electron. In our tests an imbalance of under 0.2 electron followed the gradient poorly.", "At La and Ag, a coarser mesh of k-points may change the gradient by up to a quarter, or by 0.04 × 10²¹ V/m² where it is small.", "Where the asymmetry is near 1, Vzz's sign and axis say little."]}, "run_times": {"this_property": ["r²SCAN single point with electric field gradients, 2 runs (10 atoms): 29 s (968 k-points) and 38 s (1,960 k-points) on 16 vCPUs (Intel Xeon).", "r²SCAN single point (10 atoms, 432 k-points): 47 s on 4 vCPUs (Intel Xeon).", "Together these used 21 vCPU-minutes."]}}